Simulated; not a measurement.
{"formula": "SrIr2Zn3", "space_group": "Cmcm", "property": "orbital make-up of the electronic states", "method": {"name": "r²SCAN, with Löwdin's projections of the states", "program": "our DFT code", "known_error": "In our tests on 61 crystals, our DFT code and VASP agreed within 0.05 eV on a centre and 1 point on a share nine times in ten, but another choice of orbitals often changes a share by 10 to 60% of itself, and typically moves a centre by 0.1 eV, or by 0.3 for an early metal's d and 0.7 for a metal's p."}, "notes": ["Our DFT code projects the states on free atoms' orbitals, made orthogonal by Löwdin's method, and our own script averages over energy, so counts and shares are approximate.", "A shell's centre is the mean energy of the middle 80% of its filled states, over all its element's atoms, and its marks are the means around their 10% and 90% points. Its count includes its share of the bonds, so a formally empty shell has one too.", "In our tests against measurement (in arXiv:1505.05245 and arXiv:2007.11150), r²SCAN put the d states of Zn and Cd 1.6 to 3.2 eV too high.", "Energies are from the Fermi level, and states are counted down to −12 eV, or −17 for Zn 3d. A shell may have gaps between its marks, so its centre is a mean and needn't be a level. Weight in a distant band can pull a mark far out, and the centre too.", "Densities of states are of both spins, and are converged to about 5%, except beside narrow peaks and in dips. Those at the Fermi level are averaged over about 0.1 eV, so beside a steep edge they take in its tail.", "The rest of the states lies in shells that aren't named, such as most elements' outer s, or in no orbital, as between the atoms. Most metals' empty p shells aren't projected on, so their neighbours' counts and shares take in part of that weight.", "The empty d shell of Sr is projected on for the shares, and not for the counts.", "The d shell of Sr is wide enough to take in part of the neighbours' states, so its weight at the Fermi level can be too high.", "These states are calculated without spin–orbit coupling, which would split Ir 5d."], "structure": {"cell": {"a": 9.743, "b": 8.091, "c": 5.654}, "sites": [["Sr", "4c", 0, 0.1597, 0.25], ["Ir", "8e", 0.2866, 0, 0], ["Zn", "4c", 0, 0.5452, 0.25], ["Zn", "8g", 0.1985, 0.7659, 0.25]], "relaxed_in": "r²SCAN", "starting_structure": "a calculated one from the Open Quantum Materials Database"}, "values": {"filled_shells": {"Ir 5d": {"electrons_per_atom": 8.6, "centre_eV": -2.29, "lower_mark_eV": -4.8, "upper_mark_eV": -0.7}, "Zn 3d": {"electrons_per_atom": 10.0, "centre_eV": -7.15, "lower_mark_eV": -7.6, "upper_mark_eV": -6.6}}, "states_at_the_fermi_level_per_eV_per_atom": 0.51, "mean_states_per_eV_per_atom_in_ranges_from_the_fermi_level": {"−1.5 to 0 eV": 0.73, "−0.3 to 0 eV": 0.64, "0 to 0.3 eV": 0.35, "0 to 1.5 eV": 0.39}, "shares_at_the_fermi_level_percent": {"Ir 5d": 56, "Sr 4d": 14, "Zn 3d": 2, "the rest": 27}, "states_at_the_fermi_level_per_eV_per_atom_of_its_element": {"Sr 4d": 0.43, "Ir 5d": 0.85, "Zn 3d": 0.024}}, "ground_state": {"method": "r²SCAN", "program": "our DFT code", "energy_above_hull_meV_per_atom": 8, "magnetic_order": "none"}, "notes_on_the_results": {"notes": ["Within 1.5 eV of the Fermi level the density of states, per eV and atom and averaged over about 0.1 eV, is highest (1.19) at −1.35 eV. Within 1.5 eV of the Fermi level it is lowest (0.28) at +0.25 eV.", "The remaining notes are on the crystal's structure and ground state.", "The crystal lies 8 meV per atom above another structure of this formula, one built by analogy with a form of LaIr₂Zn₃, in space group P6/mmm."]}, "run_times": {"this_property": ["Our DFT code, r²SCAN single point with density of states, 2 runs (12 atoms, 252 k-points, 1,452-point k-mesh for the density of states): 30 to 37 s each on 16 vCPUs (AMD EPYC).", "Of these, the runs added for the analysis of the shells (methods run: r²SCAN) used 8.0 vCPU-minutes.", "Of these, the runs added for the analysis of the Fermi level (methods run: r²SCAN) used 9.9 vCPU-minutes.", "A calculation may also rest on runs that weren't added for it."]}}